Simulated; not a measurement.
{"formula": "La2ScPt4Zn3", "space_group": "P-4m2", "property": "orbital make-up of the electronic states", "method": {"name": "r²SCAN, with Löwdin's projections of the states", "program": "our DFT code", "known_error": "In our tests on 61 crystals, our DFT code and VASP agreed within 0.05 eV on a centre and 1 point on a share nine times in ten, but another choice of orbitals often changes a share by 10 to 60% of itself, and typically moves a centre by 0.1 eV, or by 0.3 for an early metal's d and 0.7 for a metal's p."}, "notes": ["Our DFT code projects the states on free atoms' orbitals, made orthogonal by Löwdin's method, and our own script averages over energy, so counts and shares are approximate.", "A shell's centre is the mean energy of the middle 80% of its filled states, over all its element's atoms, and its marks are the means around their 10% and 90% points. Its count includes its share of the bonds, so a formally empty shell has one too.", "In our tests against measurement (in arXiv:1505.05245 and arXiv:2007.11150), r²SCAN put the d states of Zn and Cd 1.6 to 3.2 eV too high.", "Energies are from the Fermi level, and states are counted down to −12 eV, or −17 for La 5d, Sc 3d and Zn 3d. A shell may have gaps between its marks, so its centre is a mean and needn't be a level. Weight in a distant band can pull a mark far out, and the centre too.", "Densities of states are of both spins, and are converged to about 5%, except beside narrow peaks and in dips. Those at the Fermi level are averaged over about 0.1 eV, so beside a steep edge they take in its tail.", "The rest of the states lies in shells that aren't named, such as most elements' outer s, or in no orbital, as between the atoms. Most metals' empty p shells aren't projected on, so their neighbours' counts and shares take in part of that weight.", "The d shells of La and Sc are wide enough to take in part of the neighbours' states, so their weight in the filled states and at the Fermi level can be too high.", "The f shell of La is empty in the free atom, so its count is mixed in from other states, and its weight in the filled states and at the Fermi level depends much on the projection.", "These states are calculated without spin–orbit coupling, which would split Pt 5d."], "structure": {"cell": {"a": 4.189, "c": 11.337}, "sites": [["La", "2g", 0, 0.5, 0.2686], ["Sc", "1a", 0, 0, 0], ["Pt", "1c", 0.5, 0.5, 0.5], ["Pt", "1d", 0, 0, 0.5], ["Pt", "2g", 0, 0.5, 0.851], ["Zn", "1b", 0.5, 0.5, 0], ["Zn", "2g", 0, 0.5, 0.6258]], "relaxed_in": "r²SCAN", "starting_structure": "a calculated one from the Alexandria database"}, "values": {"filled_shells": {"La 5d": {"electrons_per_atom": 2.2, "centre_eV": -2.81, "lower_mark_eV": -6.1, "upper_mark_eV": -0.3}, "La 4f": {"electrons_per_atom": 0.2, "centre_eV": -2.23, "lower_mark_eV": -4.8, "upper_mark_eV": -0.2}, "Sc 3d": {"electrons_per_atom": 1.8, "centre_eV": -2.49, "lower_mark_eV": -5.0, "upper_mark_eV": -0.3}, "Pt 5d": {"electrons_per_atom": 9.1, "centre_eV": -3.5, "lower_mark_eV": -5.1, "upper_mark_eV": -2.2}, "Zn 3d": {"electrons_per_atom": 9.9, "centre_eV": -7.39, "lower_mark_eV": -7.6, "upper_mark_eV": -6.7}}, "states_at_the_fermi_level_per_eV_per_atom": 0.49, "mean_states_per_eV_per_atom_in_ranges_from_the_fermi_level": {"−1.5 to 0 eV": 0.4, "−0.3 to 0 eV": 0.45, "0 to 0.3 eV": 0.59, "0 to 1.5 eV": 0.71}, "shares_at_the_fermi_level_percent": {"La 5d": 32, "Sc 3d": 16, "Pt 5d": 12, "La 4f": 4, "Zn 3d": 1, "the rest": 36}, "states_at_the_fermi_level_per_eV_per_atom_of_its_element": {"La 5d": 0.77, "La 4f": 0.1, "Sc 3d": 0.77, "Pt 5d": 0.15, "Zn 3d": 0.009}}, "ground_state": {"method": "r²SCAN", "program": "our DFT code", "energy_above_hull_meV_per_atom": 71, "magnetic_order": "none"}, "notes_on_the_results": {"notes": ["Within 1.5 eV of the Fermi level the density of states, per eV and atom and averaged over about 0.1 eV, is highest (1.20) at +0.75 eV. It stays above half of that from +0.18 to +1.13 eV. Within 1.5 eV of the Fermi level it is lowest (0.27) at −0.85 eV."]}, "run_times": {"this_property": ["Our DFT code, r²SCAN single point with density of states (10 atoms, 243 k-points, 1,536-point k-mesh for the density of states): 66 s on 16 vCPUs (Intel Xeon)."]}}